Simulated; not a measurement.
{"formula": "BaZrS3", "space_group": "Cc", "property": "orbital make-up of the electronic states", "method": {"name": "r²SCAN+rVV10, with Löwdin's projections of the states", "program": "our DFT code", "known_error": "In our tests on 61 crystals, our DFT code and VASP agreed within 0.05 eV on a centre and 1 point on a share nine times in ten, but another choice of orbitals often changes a share by 10 to 60% of itself, and typically moves a centre by 0.1 eV, or by 0.3 for an early metal's d and 0.7 for a metal's p."}, "notes": ["Our DFT code projects the states on free atoms' orbitals, made orthogonal by Löwdin's method, and our own script averages over energy, so counts and shares are approximate.", "A shell's centre is the mean energy of the middle 80% of its filled states, over all its element's atoms, and its marks are the means around their 10% and 90% points. Its count includes its share of the bonds, so a formally empty shell has one too.", "Energies are from the valence-band top, and states are counted down to −17 eV. A shell may have gaps between its marks, so its centre is a mean and needn't be a level. Weight in a distant band can pull a mark far out, and the centre too.", "The shares of the highest filled and the lowest empty state are means over any states that are degenerate with them. Those within 0.3 eV can differ, since a flatter band nearby can outweigh that state.", "The rest of the states lies in shells that aren't named, such as most elements' outer s, or in no orbital, as between the atoms. Most metals' empty p shells aren't projected on, so their neighbours' counts and shares take in part of that weight.", "The empty d shell of Ba is projected on for the shares, and not for the counts.", "The d shell of Ba is wide enough to take in part of the neighbours' states, so its weight in the filled states can be too high.", "These states are calculated without spin–orbit coupling, which would split Ba 5p."], "caution": "The crystal's structure or ground state is in some doubt; see the notes after the results.", "structure": {"cell": {"a": 6.899, "b": 11.895, "c": 6.325, "beta": 100.16}, "sites": [["Ba", "4a", 0, 0.172, 0], ["Zr", "4a", 0.0069, 0.4921, 0.7363], ["S", "4a", 0.0054, 0.3299, 0.4853], ["S", "4a", 0.2498, 0.0826, 0.442], ["S", "4a", 0.2639, 0.4161, 0.045]], "relaxed_in": "r²SCAN+rVV10", "starting_structure": "a calculated one from the Alexandria database"}, "values": {"filled_shells": {"Ba 5p": {"electrons_per_atom": 6.0, "centre_eV": -12.6, "lower_mark_eV": -13.1, "upper_mark_eV": -11.6}, "Zr 4d": {"electrons_per_atom": 2.7, "centre_eV": null, "lower_mark_eV": null, "upper_mark_eV": -1.6}, "S 3p": {"electrons_per_atom": 4.9, "centre_eV": -2.13, "lower_mark_eV": -3.6, "upper_mark_eV": -0.6}}, "shares_within_0.3_eV_of_the_valence_band_top_percent": {"S 3p": 93, "Zr 4d": 3, "Ba 5d": 2, "the rest": 2}, "shares_within_0.3_eV_of_the_conduction_band_bottom_percent": {"Zr 4d": 66, "S 3p": 24, "Ba 5d": 5, "the rest": 5}, "shares_of_the_highest_filled_state_percent": {"S 3p": 95, "Zr 4d": 1, "Ba 5d": 1, "the rest": 2}, "shares_of_the_lowest_empty_state_percent": {"Zr 4d": 74, "S 3p": 16, "Ba 5d": 5, "the rest": 5}}, "ground_state": {"method": "r²SCAN+rVV10", "program": "our DFT code", "energy_above_hull_meV_per_atom": 66, "magnetic_order": "none"}, "notes_on_the_results": {"notes": ["Part of Zr 4d lies far down, among the s bands, which pull its lower mark down to −10.4 eV, and can pull its centre too, which comes out at −3.45 eV, so neither is given as a value.", "The highest energy at which Ba 5p holds most of the states is −12.31 eV, with no empty range between that and the next filled states.", "The remaining notes are on the crystal's structure and ground state.", "The crystal lies 66 meV per atom above another structure of this formula, one from the Materials Project in space group Pnma.", "At its size, the gap in r²SCAN+rVV10 is typically 20 to 40% too narrow, by our tests, and can be under half the real one."]}, "run_times": {"this_property": ["Our DFT code, r²SCAN+rVV10 single point with density of states, 2 runs (10 atoms, 5×5×5 k-mesh, 900-point k-mesh for the density of states): 68 to 96 s each on 16 vCPUs (Intel Xeon).", "Of these, the runs added for the analysis of the shells (methods run: r²SCAN+rVV10) used 26 vCPU-minutes.", "Of these, the runs added for the analysis of the band edges (methods run: r²SCAN+rVV10) used 18 vCPU-minutes.", "A calculation may also rest on runs that weren't added for it."]}}